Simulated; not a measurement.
{"fragment": "CF3CO", "formula": "C2OF3", "covered_by": "N*, 4 in the cell, or 4.0 a nm²", "face": "Rh(111)", "about": "Part of a network of reactions for the thermal atomic layer deposition of Rh on itself. The slab was cut from the crystal at rev-vdW-DF2's lattice (a = 3.811 Å), and is 6.6 Å thick, with its lowest 50% of atoms held. In rev-vdW-DF2's tests of this slab with Cl, CO and an adatom, a finer k-mesh than the energies' moved an energy of adsorption by up to 0.01 eV (0.6%), a wider cell (where the site was the same) by 0.04 eV (2.1%), and more held layers by 0.06 eV (3.0%), where the percentages are of those energies' mean size. The clean slab has no moment in rev-vdW-DF2, but r²SCAN+rVV10 has a magnetic state that is 3 meV an atom lower, which isn't used.", "method": "Plane-wave PAW DFT in our DFT code. rev-vdW-DF2 made the structures and vibrations, from starts that learned potentials proposed, and r²SCAN+rVV10, optB88-vdW and RPBE are single points on those structures. optB88-vdW is close kin to rev-vdW-DF2, so their agreement shows little. RPBE has no dispersion, so it binds large fragments too weakly, to the slab and to each other. A star marks what is adsorbed. Energies are electronic, with no zero-point energy unless they say so. PET-MAD ran with D3 dispersion. The slab is Rh64, with its lowest 32 atoms held, in a cell of 1.01 nm² by 25 Å, with a dipole correction. Its k-mesh is 2×2 shifted for structures and 3×3 shifted for energies, which are extrapolated from a Gaussian smearing of 0.2 eV. Each energy had a search for lower electronic states. rev-vdW-DF2's also tested for a magnet, and the other methods have spin only where it found one. In a bond or a structure the slab's atoms are marked (s) and the layer's (l), and z is from the slab's highest atom under the layer alone. Atoms count as bonded within 1.22 times the sum of their covalent radii plus 0.1 Å, and hollows of different stacking aren't told apart. Wavenumbers are with the slab held still, so by the reduced mass the stretch of a bond to one of its atoms is too low, by up to about half where that atom is much the lighter. The layer is held still too, so the stretch of a heavy atom's bond to one of its light atoms can be several times too low. The layer's copies are spectators, and whatever the equation names is added to them. Every structure has that same count, which stay whole on the slab but are arranged anew, and its energy is taken against the layer alone, as its own search arranged it, which needn't be the lowest way. What is added can squeeze the spectators into the rest of a small cell, which can cost more than on a wide face at this coverage. Only a metal atom that is added, bare or in a complex, may bond to spectators, and not if one of its ligands is their like. Any other bond to one counts as another species, and so as another step. Whether such a layer would form, or last at a process's temperature, isn't tested here.", "the_layer_alone_in_rev-vdW-DF2": {"copies_by_their_bonds": {"N to 3 Rh": 4}}, "known_errors": ["Against 9 binding energies of H, O and small molecules on Ru, Rh and Ir, derived from measurements, the mean absolute error was 0.33 eV (29% of the mean size) in rev-vdW-DF2, 0.49 (43%) in r²SCAN+rVV10, 0.33 (29%) in optB88-vdW and 0.29 (25%) in RPBE. In rev-vdW-DF2, all of them were too strong. RPBE's error is mostly that of NH₃ and two alkanes, which it binds too weakly or not at all. In rev-vdW-DF2, 7 differences between them of over 0.2 eV (0.61 on average) were 25% off, and 100% had the right sign. So rev-vdW-DF2 missed our pass mark (0.2 eV and 25%, with differences under 50% off and 85% right in sign). Trends between faces are barely tested. No measured case had a halogen, a precursor or a large ligand, or was on Mo or a compound.", "That check is of clean faces. Among spectators only two values were checked, water's binding among O on Ru and CO's barrier to burning among O on Rh (with 0.44 of a layer, against the measured 0.5), and the mean absolute error was 0.18 eV (20% of the mean size) in rev-vdW-DF2, 0.33 (37%) in r²SCAN+rVV10, 0.18 (21%) in optB88-vdW and 0.27 (30%) in RPBE. These are too few for a pass.", "A lower arrangement may exist. A fragment that is no step's reactant has seldom had such a start.", "Of 161 random states and tops on covered faces, a search twice as long from another seed found one lower by over 0.1 eV for 29 (18%), by 1.12 eV at most, and only a higher one for 25. It found one for 1 of the 2 that had none.", "In 14 random cases with no spin in the narrower cells, VASP's r²SCAN+rVV10 gave the saddles' heights over their two ends within 0.008 eV of this program's on average (1.0% of their mean size), and 0.04 eV at worst."], "search": "The learned potential PET-MAD relaxed 72 starts, and then 32 changes to the lowest. Some were set aside, as it bonded to a spectator (4 starts); it broke up (1 start). Another learned potential relaxed the lowest again. DFT relaxed 5 of the proposed structures.", "reaction": "H2O(g) + 2 CH4(g) + 3 HF(g) → CF3CO* + 6.5 H2(g)", "its_energy_eV": {"covered": {"rev-vdW-DF2": 3.86, "r²SCAN+rVV10": 3.95, "optB88-vdW": 3.71, "RPBE": 5.39, "range": "1.68 eV, 40% of their mean size (0.24 eV without RPBE)", "signs": "agree"}, "clean": {"rev-vdW-DF2": 3.63, "r²SCAN+rVV10": 3.69, "optB88-vdW": 3.49, "RPBE": 5.1}}, "rise_from_the_clean_face_eV": {"rev-vdW-DF2": 0.23, "r²SCAN+rVV10": 0.26, "optB88-vdW": 0.22, "RPBE": 0.29, "range": "0.07 eV, 28% of their mean size (0.04 eV without RPBE)", "signs": "agree"}, "in_rev-vdW-DF2": {"bonded": "O to 1 Rh; C to 3 Rh", "bonded_on_the_clean_face": "O to 1 Rh; C to 2 Rh", "bonds_to_the_slab_Å": {"O1–Rh(s)": [2.08], "C2–Rh(s)": [2.11, 2.12, 2.53]}, "own_bonds_Å": {"O1–C2": 1.28, "C2–C3": 1.55, "C3–F4": 1.34, "C3–F5": 1.36, "C3–F6": 1.34}, "bader_charge_e": -0.44, "bader_charges_e": {"O1": -0.97, "C2": 0.6, "C3": 1.78, "F4": -0.61, "F5": -0.64, "F6": -0.61}, "work_function_eV": {"the_layer_alone": 5.8, "with_it": 6.06}, "wavenumbers_cm-1": "53 60 69 155 166 224 241 382 444 455 546 560 691 861 1077 1104 1158 1288", "to_the_nearest_spectators_Å": ["C2–N(l) 3.12", "C2–N(l) 3.13", "O1–N(l) 3.57"], "structure_Å": "O1 0.00 0.00 1.93; C2 0.00 1.26 1.67; C3 0.01 2.14 2.94; F4 1.10 1.89 3.68; F5 0.01 3.47 2.64; F6 -1.08 1.89 3.69; Rh(s) 0.00 -0.58 -0.07; Rh(s) -1.32 1.73 0.09; Rh(s) 1.31 1.73 0.08; N(l) 2.78 2.56 1.08; N(l) -2.78 2.56 1.09; N(l) 2.69 -2.16 1.02"}, "run_times": ["a search for a fragment's layers with the learned potential PET-MAD (84 atoms): 974 s on 16 vCPUs (AMD EPYC).", "anneals by molecular dynamics, and relaxations with a learned potential, and not DFT (68 atoms): 95 s on one shared H100.", "relaxations with a learned potential, and not DFT, 2 runs (68 to 74 atoms): 1 s each on one shared H100.", "rev-vdW-DF2 relaxation of a slab in our DFT code, 9 runs (68 to 74 atoms): 28 to 415 s each on 16 vCPUs (AMD EPYC, Intel Xeon).", "rev-vdW-DF2 single point on a slab in our DFT code, with a search for lower electronic states, 5 runs (68 to 74 atoms): 26 to 1,233 s each on 16 vCPUs (AMD EPYC, Intel Xeon).", "a search for a fragment's poses with the learned potential PET-MAD (70 atoms): 527 s on 16 vCPUs (AMD EPYC).", "a search for a fragment's poses among spectators with the learned potential PET-MAD (74 atoms): 259 s on 16 vCPUs (AMD EPYC).", "r²SCAN+rVV10 single point on a slab in our DFT code, with a search for lower electronic states, 2 runs (68 to 74 atoms): 151 to 210 s each on 16 vCPUs (AMD EPYC).", "optB88-vdW single point on a slab in our DFT code, with a search for lower electronic states, 2 runs (68 to 74 atoms): 60 to 72 s each on 16 vCPUs (AMD EPYC, Intel Xeon).", "RPBE single point on a slab in our DFT code, with a search for lower electronic states, 2 runs (68 to 74 atoms): 53 to 93 s each on 16 vCPUs (AMD EPYC, Intel Xeon).", "rev-vdW-DF2 force constants of an adsorbate by finite differences in our DFT code (74 atoms): 627 s on 16 vCPUs (AMD EPYC)."]}